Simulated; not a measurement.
{"formula": "PbSe", "space_group": "Fm-3m", "property": "point defect", "of": {"defect": "As on Se's site"}, "method": {"name": "HSE06 supercell at one k-point, with the atoms held where r²SCAN+rVV10 left them after a search in PBEsol, and corrected for its size", "program": "VASP 6.6.1, with our DFT code for the band gap and the permittivities, and pydefect 0.10.1 for the correction", "known_error": "Only two deep acceptors' levels were checked, which were 0.06 and 0.13 eV deeper than measured."}, "notes": ["Charges from +1 to −1 were calculated, in a supercell of 54 atoms whose images lie 13.0 Å apart. There, at one mean-value k-point, away from Γ, VASP relaxed ten defect structures with PBEsol, and then, with r²SCAN+rVV10, the best at each charge that the defect held. A relaxation stops, often at its first step in the second functional, once it is predicted to gain under 4 meV more in the first or 8 meV in the second, and that gain is counted. One that runs out of steps may have up to 50 meV left. The size correction (after Kumagai and Oba) uses a static permittivity of over 200.", "Only the nearest neighbours are listed, so longer bonds may be left out.", "A shallow level's depth isn't the hybrid's own, since the model takes its mass and permittivity from the study in r²SCAN.", "The remaining notes are on the crystal's structure and ground state.", "Without spin–orbit coupling, the gap in r²SCAN+rVV10 of a compound of Pb, Bi or Po can be far wider than the real one, as it is in PbTe and Bi₂Te₃.", "With spin–orbit coupling a gap in r²SCAN+rVV10 is usually too narrow, so it needn't be nearer the real one than the gap without."], "caution": "Some of these results are doubtful; see the notes after them.", "structure": {"cell": {"a": 6.14}, "sites": [["Pb", "4a", 0, 0, 0], ["Se", "4b", 0.5, 0.5, 0.5]], "relaxed_in": "r²SCAN+rVV10", "starting_structure": "a calculated one from the Materials Project"}, "values": {"host_band_gap_eV": 0.72, "stable_charges": [0, -1], "transition_levels": [{"charges": "0/-1", "above_valence_band_eV": 0.0, "below_conduction_band_eV": 0.72, "kind": "shallow acceptor"}]}, "ground_state": {"method": "r²SCAN+rVV10", "program": "our DFT code", "energy_above_hull_meV_per_atom": 0, "magnetic_order": "none"}, "notes_on_the_results": {"notes": ["VASP then ran HSE06 on two of the defect's structures and on the perfect cell, with the atoms held. Those are the states that were stable in r²SCAN or might become so, and the hybrid hasn't tested any other charge. The valence-band top is the perfect cell's highest level, moved by r²SCAN's step from its k-point to the true top, and the gap of 0.7 eV is HSE06's by our DFT code. Spin–orbit coupling is left out, and may narrow that gap by up to about 1 eV.", "As the Fermi level rises through the gap, the defect's charge goes from 0 to −1. (0/−1) is shallow: no deeper state of its hole was found, and a hydrogen-like model with a calculated band mass of 0.15 free-electron masses binds it by under 0.01 eV. No positive state was found to be stable in the gap.", "Counting from the valence-band top, the study from r²SCAN+rVV10's energies, in the same gap, has (0/−1) shallow, under 0.01 eV from the valence-band top by a hydrogen-like model.", "At a charge of −1, it has 6 Pb at 2.97 Å, where Se had 6 Pb at 3.07 Å.", "In HSE06 some of the charge is in a band at a charge of 0, so that state is left out.", "These further numbers aren't settled. A state at a charge of 0 isn't counted, since some of the charge is in a band. If it is counted, then by HSE06's own states, at 0 and −1, (0/−1) lies 0.05 eV inside the valence band. The energy of so spread a hole depends on the cell. At its one k-point, the perfect crystal's highest filled level lies 0.33 eV below the valence-band top, and the hole gains up to 0.08 eV by exchange with itself.", "The remaining notes are on the crystal's structure and ground state.", "The crystal's relaxation began in space group Pnma with 8 atoms in the primitive cell, and ended within 0.03 Å of the higher symmetry of space group Fm-3m.", "An estimate puts this formula's other structure higher. It rests on a stored DFT result in our DFT code's r²SCAN+rVV10."]}, "run_times": {"this_property": ["Our DFT code, r²SCAN single point, 2 runs (2 atoms): 3 s (6×6×6 k-mesh) and 4 s (9×9×9 k-mesh) on 4 vCPUs (AMD EPYC).", "Our DFT code, r²SCAN single point with band energies, 3 runs (2 atoms, 7×7×7 k-mesh): from 3 s (bands at 73 k-points) to 4 s (bands at 4 k-points) on 4 vCPUs (AMD EPYC), summing to 10 s.", "Our DFT code, HSE06 single point (2 atoms, 6×6×6 k-mesh): 6 s on 16 vCPUs (AMD EPYC).", "Our DFT code, r²SCAN DFPT Γ-point phonons, permittivity and Born charges with their ground state (2 atoms, 9×9×9 k-mesh, further k-points of its own for the field's response): 20 s on 4 vCPUs (AMD EPYC).", "Our DFT code, r²SCAN DFPT Γ-point phonons with their ground state (2 atoms, 14×14×14 k-mesh): 7 s on 16 vCPUs (AMD EPYC).", "pydefect, finite-size charge corrections, 10 runs: 2 to 3 s each on 4 vCPUs (AMD EPYC), summing to 21 s.", "Its runs, timed or not, include those on the perfect crystal, and the semilocal search for the defect's structures."]}}